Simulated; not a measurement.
{"formula": "LaSbO3", "space_group": "P2_1/m", "property": "Mössbauer parameters", "of": {"nucleus": "121Sb"}, "method": {"name": "r²SCAN+rVV10", "program": "dft", "known_error": "In our tests its isomer shifts missed 16 measured ones by 0.5 mm/s on average, and its quadrupole couplings missed 83 measured ones of various elements, three of them Sb's, by 10% in the median."}, "notes": ["The parameters are for atoms at rest. Velocities are for the γ ray of 37.13 keV. The coupling is eQVzz, for the ground level's tabulated quadrupole moment Q of −543 mb (Stone, IAEA, INDC(NDS)-0833, 2021).", "The isomer shift is against InSb, from the density at the nucleus by a straight line that is fitted to the measured shifts of 16 sites. In our tests that line put InSb itself at +0.47 mm/s, and not at zero. How well it ranks similar crystals hasn't been tested.", "Spin–orbit coupling is left out, which can move the gradients at and beside Sb. In our tests it moved some heavy elements' by next to nothing, and Bi's in Bi₂Se₃ by over half.", "The remaining notes are on the crystal's structure and ground state.", "The gap in r²SCAN+rVV10 is typically 20 to 30% too narrow, by our tests."], "values": {"sites": {"Sb": {"isomer_shift_mm_per_s": -0.58, "quadrupole_coupling_mm_per_s": 15.86, "Vzz_1e21_V_per_m2": -36.2, "asymmetry": 0.06, "Vzz_axis": "at 45° to its shortest bond (to O)"}}}, "structure": {"cell": {"a": 4.205, "b": 5.453, "c": 6.91, "beta": 100.34}, "sites": [["La", "2e", 0.2029, 0.25, 0.3489], ["Sb", "2e", 0.3625, 0.25, 0.8578], ["O", "2e", 0.8439, 0.25, 0.8217], ["O", "4f", 0.2943, 0.5025, 0.6511]], "relaxed_in": "r²SCAN+rVV10", "starting_structure": "a guess, made by putting other elements into another crystal's structure, and relaxing or resizing it with learned potentials"}, "ground_state": {"method": "r²SCAN+rVV10", "program": "dft", "energy_above_hull_meV_per_atom": 73, "magnetic_order": "none"}, "notes_on_the_results": {"notes": ["By Löwdin's projections, Sb's valence shell holds 1.50 s and 2.08 p electrons, of which the p orbital along the axis of Vzz holds 0.90 electrons, and the two across it 0.59 each on average. These counts move charge from anions to cations, so they compare only between sites with like neighbours, and to about 0.03 electron. In our tests such counts followed large changes of a gradient, but not always those of about 10%. In a few test crystals an s electron was worth about −19 mm/s of shift, and a p electron +1."]}, "run_times": {"this_property": ["r²SCAN+rVV10 single point with electric field gradients (10 atoms, 270 k-points): 9 s on 16 vCPUs (AMD EPYC).", "r²SCAN+rVV10 single point (10 atoms, 270 k-points): 10 s on 16 vCPUs (AMD EPYC).", "Together these used 5.1 vCPU-minutes."]}}